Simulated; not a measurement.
{"film": "amorphous In–Ga–Sn oxide (In:Ga:Sn = 4:1:1)", "defect": "one added H", "series": "Added H atoms in amorphous In–Ga–Sn oxide (In:Ga:Sn = 4:1:1), from site to site", "method": "Plane-wave PAW DFT in our DFT code, at the one k-point (¼, ¼, ¼) and at the film's own fixed lattice. r²SCAN found the structures, with the middle of a smooth cutoff at 330 eV in the searches and then at 540 eV. HSE06, DD-PBE0 and HISS are single points at those structures, at 510 eV. DD-PBE0 has 1/ε∞ = 0.254 of exact exchange, by the film's calculated ε∞, and HISS is a double range-separated hybrid. An even number of electrons was relaxed without spin, and then tested for a lower magnetic state in r²SCAN, but in the hybrids only at saddles with a narrow gap. \"HSE06, relaxed\" is no single point, but has each structure converged again in HSE06. At each charge DFT relaxed starting structures about the site, and for a full shell that stayed there a learned potential proposed more. The lowest form at the site was taken, which needn't be the lowest in the cell. Where hops were searched, it then settled, step by step, into any lower minimum that it reaches with its electrons kept, either over less than 0.2 eV or, if that minimum is no hop away, by a way no higher than its lowest hop. Values are for the settled form unless they say otherwise. H was searched throughout one sphere, of radius 3.5 Å about an O, so its forms lie at different places. At +1 it's a hydroxyl. At −1 it was searched as H⁻ on metal, and separately as a hydroxyl beside two electrons that metals trap within 4.2 Å of the H, and a level takes the lower of those in each method unless it says otherwise. That second search mostly began by drawing two metals together as the O between them made way, or by making room for a lone pair on any Sn, Sb or Ge. It had no learned potential, hops or settling, so how fast its form arises is unknown, and charge 0 wasn't started from it. A hop moves an O or H by over 1.5 Å to another site, or changes what an H is bonded to. It keeps any trapped electrons at every minimum and saddle on its way, and in r²SCAN has a barrier back of at least 0.15 eV. Its barrier is r²SCAN's highest saddle over the start, with no zero-point energy or correction for images. Where it has several, those within 0.1 eV of that one were tested too, and some lower ones, as where its prefactor is large. Its rate adds the waiting time over any of them that lengthens the wait by a quarter or more in some method. An untested one may still be the slowest. A rate is along that one way, and counts no time in any minimum but the start. A hop's end may fall further. A single hop may be undone, so these aren't the activation energies of diffusion. Climbing-image nudged elastic bands (NEBs) ran towards the likeliest neighbouring minima. A saddle was sought at each hump, and any that converged was relaxed down both sides, until saddles, or NEBs with no hump, joined the two ends, or a few rounds had run. The lowest hops found are given, with each sort of end in turn. Rates are from harmonic transition-state theory with quantum modes and no thermal expansion, times Skodje and Truhlar's tunnelling factor for a parabolic barrier. A prefactor is one saddle's rate divided by exp(−barrier/kT), so it includes the zero-point energy, which the barrier leaves out. Every method's rate has r²SCAN's prefactor, in which any other mode within 15 cm⁻¹ of zero counts as 15. The modes are the whole cell's, at the lower cutoff. Structures and charges are r²SCAN's. A metal counts as bonded to O and to H within 2.65 and 2.45 Å for In, 2.35 and 2.2 Å for Ga and 2.6 and 2.35 Å for Sn. A bond to O is broken or made if it passes that by 0.15 Å on both sides. Coordinates are in Å from the O, the vacant site, the H or the middle of two H.", "film's_making": "The film is modelled by 6 cubic and periodic cells of 155 atoms, with no surface and no hydrogen of their own. They're fully oxidised (In at +3, Ga at +3, Sn at +4), so no cation dopes them, and they have no carriers. A learned potential cooled each from a melt, at 30 K/ps from 1,900 to 700 K, at no pressure. Its cations began mixed at random, and cells so small can't show whether they would separate. r²SCAN relaxed the cells to zero pressure, though a cube keeps a shear stress, mostly of 1 to 2 GPa, and aged them: it put a vacancy (neutral, and +2) or a proton at each O, or a hydride beside each metal atom, relaxed, undid that and relaxed again, and kept forms that were over 0.04 eV lower with no O–O or metal–metal bond. A wider search can still find lower ones. A sputtered or ALD film isn't made so, and its structure may differ.", "known_errors": "A random sample of defects was repeated, across some tens of amorphous oxides of In or Sn with various other cations. At the same structures, 55 r²SCAN barriers differed in VASP by 0.04 eV (root mean square; 5% of their mean). Against the RPA at the same structures, 227 barriers differed by 14% of their mean in r²SCAN, 8% in HSE06, 7% in DD-PBE0 and 18% in HISS (root mean squares). On average r²SCAN's were 7% lower, and HISS's 7% higher. The following tests are of the same methods in amorphous In–Ga–Zn oxides, and not in this film. At 34 sites r²SCAN's search was repeated with twice the effort and another seed. Of their 50 lowest barriers, 37 stayed within 0.05 eV. The rest moved by a median of 24%, and three several-fold, mostly as the defect began in another form. At the full cutoff and with opposite finite differences, 12 hops' r²SCAN prefactors moved by 0.08 of a decade (root mean square; 20%), but the harmonic approximation itself wasn't tested. Converged again in cells eight times as large, in r²SCAN at the lower cutoff, 61 barriers moved by 0.10 eV (root mean square; 12% of their mean), and most where the defect rearranges the film widely. Nine more had saddles whose filled level lay over r²SCAN's conduction edge or within 0.3 eV of it, and at least four of those ionised. Even with their electrons kept at the defect, the nine fell by 25% on average (17% in HSE06 at those structures), and two by over 75%. ", "lab_check": "Nothing that this method gives for defects in this film has been checked against measurements. Against six measured amorphous oxides with Sn or Mg, HSE06's gaps were on average 31% too narrow, and HISS's and DD-PBE0's 12 and 15% off (root mean squares). What follows is of the same method in oxides of In, Ga and Zn alone. We found no measurement of single hops in a film, or of H⁻'s, so only H⁺'s long-range diffusion was tested. For H⁺ in crystalline In₂O₃, HSE06's diffusivity at 450 °C was 6 times the measured one, within our bar of 30 times, but its activation energy was 44% (0.21 eV) too high, which misses our bar of 25%. In amorphous InGaZnO₄, HSE06's diffusivity (a geometric mean of eight cells) was off from four measured ones by a factor of 12 (from the logarithms' root mean square), within the bar of 30, being about 12 times too low at 100 °C and 19 times too high at 400. Its activation energy was 54% (0.44 eV) over the slope through those four, which misses the bar of 25%, and the other methods' were 46 to 68% over. The search was widened after the first comparison, in which HSE06 had a factor of 14 and 61%. The four are from one study, by way of a later paper's figure, of films rich in H whose ratio we took to be 1:1:1, and don't lie on one line: deuterium's slope up to 200 °C is 0.89 eV, and H's from 300 °C is 1.29. In crystalline ZnO, where we set no bar as measured slopes disagree, HSE06's diffusivity at 300 °C was about 85 times two measured ones, which traps may lower. Models of films' anneals and transistors' drift that were built on like calculations have missed their tests against measurements.", "cell": {"atoms": "In40 Ga10 Sn10 O95", "side_Å": 12.57, "film's_density_g/cm³": 6.61}, "site": "cell 6, site 113, an O that was chosen at random, apart from its cell's others", "charges": [{"charge": "+1", "start": {"hydrogen_is": "a hydroxyl", "hydrogen": [{"nearest_O_Å": 0.977, "next_O_Å": 1.81, "between_those_O_Å": 2.66, "nearest_O's_metals": "In at 2.08 Å (6 O), In at 2.10 Å (5 O), In at 2.49 Å (6 O)", "Bader_charge_e": 0.63}]}, "search": "30 relaxations at neighbouring places, 65 NEBs and 76 saddles", "hops": [{"hop": "the proton moves to another O", "saddles_on_the_way": 1, "H_moves_Å": [1.58], "film's_change": {"furthest_move": "O by 0.23 Å"}, "saddle": {"its_unstable_mode_moves_most": "H", "hydrogen": [{"nearest_O_Å": 1.22, "next_O_Å": 1.28, "between_those_O_Å": 2.5, "nearest_O's_metals": "In at 2.08 Å (6 O), In at 2.15 Å (5 O), In at 2.34 Å (6 O)", "Bader_charge_e": 0.62}], "atoms_within_3.5_Å_of_the_moving_H_xyz": "H 0.00 0.00 0.00; O -0.27 -1.04 0.58; O 0.27 1.08 -0.62; In -0.04 2.32 1.16; O -2.08 -0.29 -1.54; O 0.78 0.82 2.38; In 1.13 -2.39 -0.73; O 2.52 -1.12 0.18; In -2.07 -1.85 -0.07; Sn -1.61 1.72 -1.62; O 1.04 -0.99 -2.59; O -2.09 2.13 0.30; Sn 1.51 1.05 -2.53; In -0.18 -2.09 2.45; In 2.60 -0.19 1.97; O -0.88 -2.77 -1.65; O -0.51 1.09 -3.19", "imaginary_wavenumber_cm⁻¹": 1098}, "end": {"hydrogen_is": "a hydroxyl", "hydrogen": [{"nearest_O_Å": 0.993, "next_O_Å": 1.82, "between_those_O_Å": 2.8, "nearest_O's_metals": "In at 2.23 Å (5 O), Sn at 2.27 Å (6 O), Sn at 2.32 Å (6 O)", "Bader_charge_e": 0.62}]}, "end_over_the_start_eV": {"r²SCAN": -0.02, "HSE06": -0.04, "DD-PBE0": -0.04, "HISS": -0.06, "HSE06, relaxed": -0.04}, "barrier_eV": {"HSE06": 0.3, "DD-PBE0": 0.31, "HISS": 0.37, "HSE06, relaxed": 0.3}, "barrier's_range_across_methods": {"eV": 0.11, "percent_of_their_mean": 36}, "zero-point_change_eV": -0.12, "rates": {"100 °C": {"prefactor_THz": 300.0, "log10_of_the_rate_per_second": {"r²SCAN": 11.0, "HSE06": 10.4, "DD-PBE0": 10.3, "HISS": 9.5, "HSE06, relaxed": 10.4}, "range_in_decades": 1.5, "H's_rate_over_D's": 4.9}, "250 °C": {"prefactor_THz": 76.0, "log10_of_the_rate_per_second": {"r²SCAN": 11.4, "HSE06": 11.0, "DD-PBE0": 10.9, "HISS": 10.3, "HSE06, relaxed": 11.0}, "range_in_decades": 1.1, "H's_rate_over_D's": 3.1}, "400 °C": {"prefactor_THz": 39.0, "log10_of_the_rate_per_second": {"r²SCAN": 11.7, "HSE06": 11.3, "DD-PBE0": 11.3, "HISS": 10.8, "HSE06, relaxed": 11.3}, "range_in_decades": 0.8, "H's_rate_over_D's": 2.4}}}, {"hop": "the proton moves to another O", "saddles_on_the_way": 3, "H_moves_Å": [2.81], "film's_change": {"furthest_move": "In by 0.39 Å", "bonds_made": "1 In–O"}, "saddle": {"its_unstable_mode_moves_most": "H", "hydrogen": [{"nearest_O_Å": 1.179, "next_O_Å": 1.27, "between_those_O_Å": 2.43, "nearest_O's_metals": "In at 2.18 Å (6 O), In at 2.23 Å (6 O), In at 2.28 Å (6 O)", "Bader_charge_e": 0.61}], "atoms_within_3.5_Å_of_the_moving_H_xyz": "H 0.00 0.00 0.00; O -0.10 -1.10 -0.41; O -0.19 1.14 0.54; In -1.16 0.05 2.08; In -2.10 -1.00 -1.26; O -1.57 0.88 -2.06; Sn -0.84 2.42 -0.97; In 1.03 -1.13 -2.34; O 2.24 -0.03 1.79; O -2.87 -0.54 0.76; O 2.78 -0.48 -1.54; In 2.86 -1.44 0.26; In -0.12 -3.33 0.08; O 1.63 -2.89 1.11", "imaginary_wavenumber_cm⁻¹": 788}, "end": {"hydrogen_is": "a hydroxyl", "hydrogen": [{"nearest_O_Å": 0.975, "next_O_Å": 2.15, "between_those_O_Å": 2.94, "nearest_O's_metals": "Sn at 2.22 Å (6 O), In at 2.44 Å (6 O), In at 2.45 Å (6 O)", "Bader_charge_e": 0.6}]}, "end_over_the_start_eV": {"r²SCAN": 0.18, "HSE06": 0.13, "DD-PBE0": 0.13, "HISS": 0.11, "HSE06, relaxed": 0.13}, "barrier_eV": {"HSE06": 0.67, "DD-PBE0": 0.67, "HISS": 0.59, "HSE06, relaxed": 0.66}, "barrier's_range_across_methods": {"eV": 0.21, "percent_of_their_mean": 32}, "zero-point_change_eV": -0.05, "other_saddles_that_slow_it": [{"over_r²SCAN's_highest_eV": {"r²SCAN": -0.17, "HSE06": -0.12, "DD-PBE0": -0.13, "HISS": -0.11}, "imaginary_wavenumber_cm⁻¹": 106, "zero-point_change_eV": 0.04, "prefactor_THz": {"100 °C": 0.4, "250 °C": 0.52, "400 °C": 0.58}}], "rates": {"100 °C": {"prefactor_THz": 6.0, "log10_of_the_rate_per_second": {"r²SCAN": 1.9, "HSE06": 3.6, "DD-PBE0": 3.6, "HISS": 4.6, "HSE06, relaxed": 3.8}, "range_in_decades": 2.8, "H's_rate_over_D's": 3.7}, "250 °C": {"prefactor_THz": 2.5, "log10_of_the_rate_per_second": {"r²SCAN": 4.6, "HSE06": 5.9, "DD-PBE0": 5.8, "HISS": 6.6, "HSE06, relaxed": 6.0}, "range_in_decades": 2.0, "H's_rate_over_D's": 2.5}, "400 °C": {"prefactor_THz": 1.6, "log10_of_the_rate_per_second": {"r²SCAN": 6.1, "HSE06": 7.1, "DD-PBE0": 7.0, "HISS": 7.6, "HSE06, relaxed": 7.2}, "range_in_decades": 1.5, "H's_rate_over_D's": 2.1}}, "notes": ["Its rates, and H's over D's (in r²SCAN), count the other saddle given too, while the barrier and the prefactor beside them are those of r²SCAN's highest alone. A height over it is from single points at both saddles, as the search left them, with spin tested only at a narrow gap. Relaxed HSE06 takes HSE06's."]}, {"hop": "the proton moves to another O", "saddles_on_the_way": 1, "H_moves_Å": [2.24], "film's_change": {"furthest_move": "O by 0.40 Å"}, "saddle": {"its_unstable_mode_moves_most": "H", "hydrogen": [{"nearest_O_Å": 1.143, "next_O_Å": 1.35, "between_those_O_Å": 2.45, "nearest_O's_metals": "In at 2.12 Å (5 O), In at 2.16 Å (6 O), In at 2.36 Å (6 O)", "Bader_charge_e": 0.62}], "atoms_within_3.5_Å_of_the_moving_H_xyz": "H 0.00 0.00 0.00; O 1.11 -0.15 -0.21; O -1.25 -0.30 0.40; In 0.29 -1.92 -1.14; In 1.67 0.61 1.69; O -0.13 1.66 2.00; O -0.65 2.21 -1.23; In -1.16 -1.41 2.12; O 0.95 -1.26 2.52; O 0.04 -0.18 -3.00; O -0.37 -2.97 0.69; In -2.95 -1.05 -0.45; In -1.01 3.03 0.69; O -1.76 -2.02 -1.99; In 3.26 0.08 -1.16", "imaginary_wavenumber_cm⁻¹": 753}, "end": {"hydrogen_is": "a hydroxyl", "hydrogen": [{"nearest_O_Å": 0.99, "next_O_Å": 1.96, "between_those_O_Å": 2.95, "nearest_O's_metals": "In at 2.14 Å (5 O), In at 2.24 Å (6 O), In at 2.26 Å (6 O)", "Bader_charge_e": 0.61}]}, "end_over_the_start_eV": {"r²SCAN": 0.51, "HSE06": 0.52, "DD-PBE0": 0.52, "HISS": 0.57, "HSE06, relaxed": 0.51}, "barrier_eV": {"HSE06": 0.98, "DD-PBE0": 0.99, "HISS": 1.09, "HSE06, relaxed": 0.96}, "barrier's_range_across_methods": {"eV": 0.13, "percent_of_their_mean": 13}, "zero-point_change_eV": -0.12, "rates": {"100 °C": {"prefactor_THz": 540.0, "log10_of_the_rate_per_second": {"r²SCAN": 1.9, "HSE06": 1.5, "DD-PBE0": 1.4, "HISS": 0.0, "HSE06, relaxed": 1.8}, "range_in_decades": 1.8, "H's_rate_over_D's": 3.8}, "250 °C": {"prefactor_THz": 170.0, "log10_of_the_rate_per_second": {"r²SCAN": 5.1, "HSE06": 4.8, "DD-PBE0": 4.7, "HISS": 3.8, "HSE06, relaxed": 5.0}, "range_in_decades": 1.3, "H's_rate_over_D's": 2.7}, "400 °C": {"prefactor_THz": 98.0, "log10_of_the_rate_per_second": {"r²SCAN": 6.8, "HSE06": 6.7, "DD-PBE0": 6.6, "HISS": 5.8, "HSE06, relaxed": 6.8}, "range_in_decades": 1.0, "H's_rate_over_D's": 2.2}}}]}, {"charge": "−1", "start": {"hydrogen_is": "H on metal", "hydrogen": [{"nearest_O_Å": 2.36, "its_metals": "Sn at 1.80 Å (5 O), In at 1.97 Å (6 O)", "Bader_charge_e": -0.41}]}, "search": "22 relaxations at neighbouring places, 13 NEBs and 19 saddles", "ionising": "It can give electrons to the conduction band, as it becomes a hydroxyl. In r²SCAN the lowest such way found has its top 0.69 eV over the start. That is only an upper bound, and has no rate, since the band lies well over its true edge at this k-point. That way is lower than any hop that was found at this charge, so in r²SCAN it would probably ionise first.", "hops": [{"hop": "H moves among the metals", "saddles_on_the_way": 1, "H_moves_Å": [3.16], "film's_change": {"furthest_move": "O by 1.11 Å", "move_over_0.5_Å": "3 O", "bonds_broken": "3 In–O", "bonds_made": "1 In–O"}, "saddle": {"its_unstable_mode_moves_most": "H", "hydrogen": [{"nearest_O_Å": 2.18, "its_metals": "Sn at 1.85 Å (5 O), In at 1.89 Å (6 O)", "Bader_charge_e": -0.4}], "atoms_within_3.5_Å_of_the_moving_H_xyz": "H 0.00 0.00 0.00; Sn 1.17 0.93 1.10; In 0.12 -1.87 -0.22; O -0.22 2.16 0.22; O 1.24 -1.16 1.56; O -0.91 -0.72 -2.06; O 1.25 1.08 -2.05; O -1.74 -2.25 0.66; Sn -0.17 2.61 -1.72; O 1.93 -1.71 -1.78; Sn 0.84 -0.51 -3.14; O 2.95 1.44 0.25; O -0.60 0.00 3.27; In -1.87 -1.38 2.47", "imaginary_wavenumber_cm⁻¹": 122}, "end": {"hydrogen_is": "H on metal", "hydrogen": [{"nearest_O_Å": 2.618, "its_metals": "In at 1.81 Å (4 O)", "Bader_charge_e": -0.42}]}, "end_over_the_start_eV": {"r²SCAN": 0.24, "HSE06": 0.19, "DD-PBE0": 0.18, "HISS": 0.13, "HSE06, relaxed": 0.18}, "barrier_eV": {"HSE06": 0.79, "DD-PBE0": 0.79, "HISS": 0.76, "HSE06, relaxed": 0.79}, "barrier's_range_across_methods": {"eV": 0.09, "percent_of_their_mean": 12}, "zero-point_change_eV": 0.0, "rates": {"100 °C": {"prefactor_THz": 5.4, "log10_of_the_rate_per_second": {"r²SCAN": 1.3, "HSE06": 2.0, "DD-PBE0": 2.0, "HISS": 2.5, "HSE06, relaxed": 2.0}, "range_in_decades": 1.2, "H's_rate_over_D's": 1.2}, "250 °C": {"prefactor_THz": 6.0, "log10_of_the_rate_per_second": {"r²SCAN": 4.6, "HSE06": 5.1, "DD-PBE0": 5.1, "HISS": 5.5, "HSE06, relaxed": 5.1}, "range_in_decades": 0.9, "H's_rate_over_D's": 1.2}, "400 °C": {"prefactor_THz": 6.3, "log10_of_the_rate_per_second": {"r²SCAN": 6.4, "HSE06": 6.9, "DD-PBE0": 6.9, "HISS": 7.1, "HSE06, relaxed": 6.9}, "range_in_decades": 0.7, "H's_rate_over_D's": 1.2}}}, {"hop": "H moves among the metals", "saddles_on_the_way": 1, "at_the_highest": "a rearrangement on the way", "H_moves_Å": [2.45], "film's_change": {"furthest_move": "O by 1.52 Å", "move_over_0.5_Å": "3 O and 1 Ga", "bonds_broken": "1 In–O, 1 Ga–O and 1 Sn–O", "bonds_made": "1 In–O and 1 Ga–O"}, "saddle": {"its_unstable_mode_moves_most": "Ga", "hydrogen": [{"nearest_O_Å": 2.239, "its_metals": "Sn at 1.68 Å (4 O), In at 2.45 Å (6 O)", "Bader_charge_e": -0.31}], "moving_O's_metals": "Sn at 2.03 Å (6 O), In at 2.07 Å (6 O)", "atoms_within_3.5_Å_of_the_moving_O_xyz": "O 0.00 0.00 0.00; Sn 0.39 -1.30 1.51; In -0.92 -0.09 -1.86; H -2.03 -1.49 -0.19; Ga 1.22 2.02 -0.99; O 0.42 0.52 2.53; O 2.27 -1.41 0.73; O 0.58 -1.65 -2.24; O 0.63 1.23 -2.52; O -0.34 2.91 -0.37; O -2.51 1.22 -1.24; O -0.24 -3.02 0.56; O 2.21 2.32 0.51; O -1.57 -1.47 2.46; Sn 2.61 -1.53 -1.26; Ga 1.94 1.67 2.23; In -0.93 2.82 1.63; Sn -3.10 -1.12 1.06", "imaginary_wavenumber_cm⁻¹": 101}, "end": {"hydrogen_is": "H on metal", "hydrogen": [{"nearest_O_Å": 2.117, "its_metals": "Sn at 1.68 Å (4 O)", "Bader_charge_e": -0.3}]}, "end_over_the_start_eV": {"r²SCAN": 0.48, "HSE06": 0.37, "DD-PBE0": 0.37, "HISS": 0.29}, "barrier_eV": {"HSE06": 0.94, "DD-PBE0": 0.95, "HISS": 0.99, "HSE06, relaxed": 0.92}, "barrier's_range_across_methods": {"eV": 0.06, "percent_of_their_mean": 7}, "zero-point_change_eV": -0.02, "rates": {"100 °C": {"prefactor_THz": 31.0, "log10_of_the_rate_per_second": {"r²SCAN": 0.5, "HSE06": 0.8, "DD-PBE0": 0.7, "HISS": 0.2, "HSE06, relaxed": 1.0}, "range_in_decades": 0.9, "H's_rate_over_D's": 1.0}, "250 °C": {"prefactor_THz": 33.0, "log10_of_the_rate_per_second": {"r²SCAN": 4.2, "HSE06": 4.4, "DD-PBE0": 4.4, "HISS": 4.0, "HSE06, relaxed": 4.6}, "range_in_decades": 0.6, "H's_rate_over_D's": 1.0}, "400 °C": {"prefactor_THz": 34.0, "log10_of_the_rate_per_second": {"r²SCAN": 6.3, "HSE06": 6.5, "DD-PBE0": 6.5, "HISS": 6.1, "HSE06, relaxed": 6.6}, "range_in_decades": 0.5, "H's_rate_over_D's": 1.0}}, "notes": ["At the end, relaxing in HSE06 led to another structure, with a move of 1.1 Å, so that has no value."]}]}], "note_on_the_runs": "A run of rough relaxations has up to four, with the time of all and the steps of the longest.", "run_times": ["rough r²SCAN relaxations of a search, in our DFT code, 15 runs (156 atoms): 125 to 1,131 s each on 4 vCPUs (AMD EPYC, Intel Xeon).", "rough r²SCAN bands, with their saddles and descents, in our DFT code, 78 runs (156 atoms): 136 to 5,654 s each on 4 vCPUs (AMD EPYC, Intel Xeon).", "r²SCAN saddle search and single point, in our DFT code, 6 runs (156 atoms): 242 to 368 s each on 8 vCPUs (AMD EPYC, Intel Xeon).", "single points in HSE06, DD-PBE0, HISS, with the search for lower states, in our DFT code, 10 runs (156 atoms): 37 to 63 s each on one H100.", "HSE06 saddle search and single point, in our DFT code, 5 runs (156 atoms): 28 to 35 s each on one H100.", "r²SCAN relaxation and single point, in our DFT code, 5 runs (156 atoms): 198 to 297 s each on 8 vCPUs (AMD EPYC, Intel Xeon).", "HSE06 relaxation and single point, in our DFT code, 5 runs (156 atoms): 22 to 34 s each on one H100.", "the whole cell's rough r²SCAN force constants, by finite differences, in our DFT code, 9 runs (156 atoms): 149 to 171 s each on one H100.", "single points in r²SCAN, HSE06, DD-PBE0, HISS, with the search for lower states, in our DFT code, 3 runs (156 atoms): 40 to 41 s each on one H100."]}